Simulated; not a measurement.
{"formula": "Li3DyEr2S6", "space_group": "C2/m", "property": "relaxed structure and formation energy", "method": {"name": "r²SCAN", "program": "our DFT code", "known_error": "On compounds of trivalent lanthanides with 4f in the core in our tests, it missed measured volumes by 1.5% and five formation enthalpies by 0.1 eV per atom on average. Its competing phases and elements may have used any of our builds. Put on one zero, their energies agreed within 0.13 meV per atom in nine of ten, but about one magnetic run in fifty ended in another state."}, "notes": ["A learned potential took the relaxation's first steps, and DFT finished it. No distortion of lower symmetry was looked for, except any that an order of spins or orbitals brings, so the crystal may be unstable against one.", "The hull is built from a list of measured and predicted phases of these elements, in the same method. Most of those were relaxed by a learned potential and then loosely by DFT, which in a few left the potential's cell as it was.", "A label such as Li1 counts that element's sites, in the structure's order.", "The formation energy is relative to bcc Li, hcp Dy (taken without spin, though weak 5d moments would lower that metal by about 20 meV per atom in r²SCAN with 4f frozen), hcp Er (taken without spin, though weak 5d moments would lower that metal by about 20 meV per atom in r²SCAN with 4f frozen) and orthorhombic S₈.", "Our list of phases has no other structure of this formula, so none was compared.", "Dy and Er are calculated as trivalent, with their 4f electrons held in the core, so those moments and levels are left out. Their PAW files are pslibrary's, regenerated with an added f projector that was set by agreement with VASP.", "Holding 4f in the core leaves false steps in formation energy from one lanthanide to the next. The energy above the hull mostly cancels these steps. A frozen 4f shell overstates the lanthanides' contraction. In our r²SCAN tests against measured cells, insulators' volumes were typically 2% too large with Pr or Nd and 1 to 2% too small with Dy to Tm, against 0.5% too large with Y, La or Lu.", "The gap in r²SCAN is usually too narrow, but the 4f levels that are left out, above all Pr's and Tb's, can really lie inside a wide gap, and make the real one narrower still."], "structure": {"cell": {"a": 6.716, "b": 11.633, "c": 6.555, "beta": 109.97}, "sites": [["Li", "2a", 0, 0, 0], ["Li", "4g", 0, 0.3323, 0], ["Dy", "2d", 0, 0.5, 0.5], ["Er", "4h", 0, 0.1666, 0.5], ["S", "4i", 0.2471, 0, 0.7486], ["S", "8j", 0.2494, 0.1679, 0.2518]], "relaxed_in": "r²SCAN", "before_relaxation": {"source": "a calculated one from the Alexandria database", "space_group": "C2/m", "cell": {"a": 6.737, "b": 11.67, "c": 6.563, "beta": 110.01}, "sites": [["Li", "2a", 0, 0, 0], ["Li", "4g", 0, 0.3328, 0], ["Dy", "2d", 0, 0.5, 0.5], ["Er", "4h", 0, 0.1666, 0.5], ["S", "4i", 0.2477, 0, 0.7497], ["S", "8j", 0.2492, 0.1678, 0.2507]]}}, "values": {"formation_energy_eV_per_atom": -2.132, "energy_above_hull_meV_per_atom": 0, "band_gap_eV": 2.38, "gap_is_direct": false, "least_direct_gap_eV": 2.88, "density_g_per_cm3": 4.9, "volume_Å3_per_atom": 20.06, "magnetic_order_without_4f_moments": "none", "dimensions_of_bonding": 3, "is_polar": false, "nearest_neighbours_Å": {"Er–S": 2.7, "Li–S": 2.7, "Dy–S": 2.72}, "neighbours": {"Li1": "6 S (2 at 2.71 and 4 at 2.73 Å) [LiS₆ octahedron]", "Li2": "6 S (2 at 2.70, 2 at 2.73 and 2 at 2.74 Å) [LiS₆ octahedron]", "Dy": "6 S (4 at 2.72 and 2 at 2.73 Å) [DyS₆ octahedron]", "Er": "6 S (4 at 2.70 and 2 at 2.71 Å) [ErS₆ octahedron]", "S1": "2 Er at 2.71 Å, 3 Li (1 at 2.71 and 2 at 2.74 Å) and 1 Dy at 2.73 Å", "S2": "3 Li (1 at 2.70 and 2 at 2.73 Å), 2 Er at 2.70 Å and 1 Dy at 2.72 Å"}, "shortest_distances_of_other_pairs_Å": {"Li–Er": 3.8, "Li–Dy": 3.81, "Li–Li": 3.87, "Er–Er": 3.88, "Dy–Er": 3.88}, "lowest_mixture_of_other_formulas": [{"formula": "LiErS2", "space_group": "R-3m", "share_of_atoms": 0.667, "formation_energy_eV_per_atom": -2.135, "structure_is_from": "the Materials Project"}, {"formula": "LiDyS2", "space_group": "R-3m", "share_of_atoms": 0.333, "formation_energy_eV_per_atom": -2.126, "structure_is_from": "the Materials Project"}], "energy_above_that_mixture_meV_per_atom": 0}, "notes_on_the_results": {"notes": ["Through its 6 S, each Li shares edges with 6 Li, 2 Dy and 4 Er, and corners with 2 Dy and 4 Er. Through its 6 S, Dy shares edges with 6 Li and 6 Er, and corners with 6 Li. Through its 6 S, Er shares edges with 6 Li, 3 Dy and 3 Er, and corners with 6 Li.", "No moments survive from a start with parallel spins.", "The band gap is indirect, from a point near k = (0, 0.22, 0) to the zone-boundary point k = (0, 1, 0). The least direct gap lies at a point near k = (0, 0.78, 0). Here k is in the reciprocal axes of the conventional cell."]}, "run_times": {"relaxation_and_ground_state": ["The learned potential PET-OMat, first guess at the structure, which DFT may not use (12 atoms): 9 s on 4 vCPUs (Intel Xeon).", "Our DFT code, r²SCAN single point, 2 runs (12 atoms): 15 s (36 k-points, spin-polarised) and 20 s (180 k-points) on 4 vCPUs (Intel Xeon).", "Our DFT code, r²SCAN relaxation (12 atoms, 36 k-points, 6 steps): 18 s on 4 vCPUs (Intel Xeon).", "Our DFT code, r²SCAN single point with band energies (12 atoms, 36 k-points, bands at 98 k-points): 4 s on 16 vCPUs (AMD EPYC).", "Our DFT code, r²SCAN single point with band energies, 2 runs (12 atoms, 36 k-points): 17 s (bands at 51 k-points) and 20 s (bands at 34 k-points) on 4 vCPUs (Intel Xeon).", "Together these used 7.7 vCPU-minutes."]}}